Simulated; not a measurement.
{"formula": "Cs2CdGeCl6", "space_group": "Fm-3m", "property": "spin–orbit splittings at the band edges", "method": {"name": "r²SCAN with spin–orbit coupling", "program": "dft", "known_error": "In our tests on 11 semiconductors with no atom heavier than tellurium, r²SCAN's split-off energies were typically 5% under the measured ones (in Carrier and Wei, arXiv:cond-mat/0403409), while its gaps are usually too narrow, and its spin splittings have had only one test against measurement (Sakano et al., arXiv:1205.3005)."}, "notes": ["The bands, and so the gap, were made self-consistent with spin–orbit coupling, with no atom moved.", "The crystal has an inversion, which with time reversal keeps every level twofold, so no band's spins are split.", "The remaining notes are on the crystal's structure and ground state.", "The gap of a halide in r²SCAN+rVV10 is typically 25 to 35% too narrow, by our tests."], "structure": {"cell": {"a": 10.47}, "sites": [["Cs", "8c", 0.25, 0.25, 0.25], ["Cd", "4a", 0, 0, 0], ["Ge", "4b", 0.5, 0.5, 0.5], ["Cl", "24e", 0.2495, 0, 0]], "relaxed_in": "r²SCAN+rVV10", "starting_structure": "a calculated one from the Open Quantum Materials Database"}, "values": {"r²SCAN_gap_without_the_coupling_eV": 2.12, "r²SCAN_gap_with_the_coupling_eV": 2.12, "valence_top_at": "X", "conduction_bottom_at": "L", "valence_spin_splitting_meV": 0, "valence_spin_splitting_coefficient_α_eV_Å": 0, "conduction_spin_splitting_meV": 0, "conduction_spin_splitting_coefficient_α_eV_Å": 0}, "ground_state": {"method": "r²SCAN+rVV10", "program": "dft", "energy_above_hull_meV_per_atom": 16, "magnetic_order": "none"}, "notes_on_the_results": {"notes": ["Without the coupling, neither edge is a threefold level that lies clear of the other bands, so no split-off energy is given."]}, "run_times": {"this_property": ["r²SCAN single point, 2 runs (10 atoms): 9 s (3×3×3 k-mesh) and 9 s (5×5×5 k-mesh) on 4 vCPUs (Intel Xeon).", "r²SCAN single point with band energies, 4 runs (10 atoms, 3×3×3 k-mesh): from 8 s (bands at 7 k-points) to 14 s (bands at 15 k-points) on 4 vCPUs (Intel Xeon), summing to 39 s.", "r²SCAN+SOC single point with band energies (10 atoms, 3×3×3 k-mesh, with a search for the band edges over many further k-points): 9 s on 16 vCPUs (Intel Xeon).", "Together these used 6.2 vCPU-minutes."]}}